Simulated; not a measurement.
{"formula": "TiCuBi", "space_group": "Pmma", "property": "electric field gradients and quadrupole couplings", "method": {"name": "r²SCAN+rVV10", "program": "dft", "known_error": "In our tests on 74 crystals, none a known magnet or with a U, 83 quadrupole couplings lay typically 10% from the measured ones, but small ones can be far off, and in four salts with nearly degenerate d orbitals Fe's Mössbauer splittings were mostly 1.6 to 3 times too large."}, "notes": ["The gradients are for atoms at rest. Vzz is the tensor's principal value of largest size. A coupling is the size of eQVzz/h, for the isotope's tabulated quadrupole moment Q (Stone, IAEA, INDC(NDS)-0833, 2021, and for Bi arXiv:2503.19488). The gradients are calculated with harder PAW data than usual, which can change the gradients at elements other than Bi by about a tenth.", "Spin–orbit coupling is left out, which can move the gradients at and beside Bi. In our tests it moved some heavy elements' by next to nothing, and Bi's in Bi₂Se₃ by over half.", "The gradients are those of the magnetic state, whose order, uneven filling of the orbitals or slight distortion can give a site a gradient or an asymmetry that the structure's symmetry forbids. Where it makes a site's atoms differ, the largest is given. An NQR line leaves out the hyperfine field of that order, which would split it.", "The remaining notes are on the crystal's structure and ground state.", "r²SCAN+rVV10 can give a metal moments that are too large, or that the real one lacks, and can choose the wrong order."], "caution": "Some of these results are doubtful; see the notes after them.", "structure": {"cell": {"a": 4.051, "b": 3.087, "c": 9.932}, "sites": [["Ti", "2e", 0.25, 0, 0.1502], ["Cu", "2f", 0.25, 0.5, 0.936], ["Bi", "2f", 0.25, 0.5, 0.6669]], "relaxed_in": "r²SCAN+rVV10", "starting_structure": "a calculated one from the Alexandria database"}, "values": {"sites": {"Ti": {"Vzz_1e21_V_per_m2": -4.44, "asymmetry": 0.37, "isotope": "49Ti", "quadrupole_coupling_size_MHz": 26.5, "highest_NQR_line_MHz": 5.6}, "Cu": {"Vzz_1e21_V_per_m2": 4.83, "asymmetry": 0.92, "isotope": "63Cu", "quadrupole_coupling_size_MHz": 25.7, "highest_NQR_line_MHz": 14.5}, "Bi": {"Vzz_1e21_V_per_m2": 44.7, "asymmetry": 0.3, "Vzz_axis": "along b", "isotope": "209Bi", "quadrupole_coupling_size_MHz": 456, "highest_NQR_line_MHz": 75.5}}}, "ground_state": {"method": "r²SCAN+rVV10", "program": "dft", "energy_above_hull_meV_per_atom": 83, "magnetic_order": "ferromagnetic", "kind_of_order_is_decided_in_this_method": false}, "notes_on_the_results": {"notes": ["By Löwdin's projections, Bi's p orbital along the axis of Vzz holds 0.98 electrons, and the two across it 1.26 each on average. These counts move charge from anions to cations, so they compare only between sites with like neighbours, and to about 0.03 electron. In our tests such counts followed large changes of a gradient, but not always those of about 10%.", "At Ti and Cu, a coarser mesh of k-points may change the gradient by up to a quarter, or by 0.04 × 10²¹ V/m² where it is small.", "Where the asymmetry is near 1, Vzz's sign and axis say little.", "The remaining notes are on the crystal's structure and ground state.", "The magnetic order is undecided, since the lowest states are too close to rank with confidence."]}, "run_times": {"this_property": ["r²SCAN+rVV10 single point with electric field gradients, 2 runs (6 atoms, spin-polarised, 800 eV cutoff): 94 s (1,540 k-points) and 2.0 min (3,192 k-points) on 16 vCPUs (AMD EPYC).", "r²SCAN+rVV10 single point (6 atoms, 768 k-points, spin-polarised): 41 s on 16 vCPUs (Intel Xeon).", "Together these used 68 vCPU-minutes."]}}